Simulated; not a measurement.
{"formula": "SrLaB12", "space_group": "Fm-3m", "property": "relaxed structure and formation energy", "method": {"name": "r²SCAN", "program": "dft", "known_error": "On alloys and other crystals with few anions or none in our tests, it missed measured formation enthalpies by 0.05 eV per atom and volumes by 1.5% on average. Its competing phases and elements may have used any of our builds. Put on one zero, their energies agreed within 0.13 meV per atom in nine of ten, but about one magnetic run in fifty ended in another state."}, "notes": ["A learned potential took the relaxation's first steps, and DFT finished it. No distortion of lower symmetry was looked for, except any that an order of spins or orbitals brings, so the crystal may be unstable against one.", "The hull is built from a list of measured and predicted phases of these elements, in the same method. Most of those were relaxed by a learned potential and then loosely by DFT, which in a few left the potential's cell as it was.", "The states at the Fermi level are averaged over about 0.1 eV."], "structure": {"cell": {"a": 8.333}, "sites": [["Sr", "4a", 0, 0, 0], ["La", "4b", 0.5, 0.5, 0.5], ["B", "48g", 0.1007, 0.25, 0.25]], "relaxed_in": "r²SCAN", "before_relaxation": {"source": "a calculated one from the Alexandria database", "space_group": "Fm-3m", "cell": {"a": 8.346}, "sites": [["Sr", "4a", 0, 0, 0], ["La", "4b", 0.5, 0.5, 0.5], ["B", "48g", 0.1006, 0.25, 0.25]]}}, "values": {"formation_energy_eV_per_atom": -0.581, "energy_above_hull_meV_per_atom": 0, "cohesive_energy_eV_per_atom": 6.3, "band_gap_eV": 0.0, "states_at_fermi_level_per_eV_per_atom": 0.07, "unenhanced_sommerfeld_coefficient_mJ_per_K2_per_mol_of_atoms": 0.17, "density_g_per_cm3": 4.09, "volume_Å3_per_atom": 10.33, "magnetic_order": "none", "dimensions_of_bonding": 3, "is_polar": false, "nearest_neighbours_Å": {"B–B": 1.68, "La–B": 3.06, "Sr–B": 3.06}, "neighbours": {"Sr": "24 B at 3.06 Å", "La": "24 B at 3.06 Å", "B": "5 B (1 at 1.68 and 4 at 1.76 Å), 2 Sr at 3.06 Å and 2 La at 3.06 Å"}, "lowest_mixture_of_other_formulas": [{"formula": "SrLa2B18", "space_group": "P4/mmm", "share_of_atoms": 0.6, "formation_energy_eV_per_atom": -0.597, "structure_is_by_analogy": true}, {"formula": "Sr3LaB24", "space_group": "Cmmm", "share_of_atoms": 0.4, "formation_energy_eV_per_atom": -0.557, "structure_is_by_analogy": true}], "energy_above_that_mixture_meV_per_atom": 0}, "notes_on_the_results": {"notes": ["The formation energy is relative to fcc Sr (ferromagnetic in r²SCAN, unlike the real metal; the moments lower that metal by about 8 meV per Sr atom), double hcp La and α-rhombohedral B.", "Another structure of this formula, one from the Materials Project in space group P4/mmm, is level with the crystal, and has nearly the same volume.", "No moments survive from a start with parallel spins."]}, "run_times": {"relaxation_and_ground_state": ["The learned potential PET-MAD, first guess at the structure, which DFT may not use (14 atoms): 12 s on 4 vCPUs (AMD EPYC).", "r²SCAN single point, 4 runs (14 atoms): from 6 s (6×6×6 k-mesh, light settings) to 8 s (9×9×9 k-mesh) on 4 vCPUs (AMD EPYC), summing to 28 s.", "r²SCAN relaxation (14 atoms, 7×7×7 k-mesh, 6 steps): 7 s on 16 vCPUs (AMD EPYC).", "r²SCAN single point with band energies (14 atoms, 7×7×7 k-mesh, bands at 68 k-points): 10 s on 4 vCPUs (AMD EPYC).", "Together these used 5.2 vCPU-minutes."]}}